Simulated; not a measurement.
{"formula": "Ba4PdP", "space_group": "C2/m", "property": "orbital make-up of the electronic states", "method": {"name": "r²SCAN+rVV10, with Löwdin's projections of the states", "program": "our DFT code", "known_error": "In our tests on 61 crystals, our DFT code and VASP agreed within 0.05 eV on a centre and 1 point on a share nine times in ten, but another choice of orbitals often changes a share by 10 to 60% of itself, and typically moves a centre by 0.1 eV, or by 0.3 for an early metal's d and 0.7 for a metal's p."}, "notes": ["Our DFT code projects the states on free atoms' orbitals, made orthogonal by Löwdin's method, and our own script averages over energy, so counts and shares are approximate.", "A shell's centre is the mean energy of the middle 80% of its filled states, over all its element's atoms, and its marks are the means around their 10% and 90% points. Its count includes its share of the bonds, so a formally empty shell has one too.", "Energies are from the Fermi level, and states are counted down to −12 eV, or −17 for Ba 5p and P 3p. A shell may have gaps between its marks, so its centre is a mean and needn't be a level. Weight in a distant band can pull a mark far out, and the centre too.", "Densities of states are of both spins, and are converged to about 5%, except beside narrow peaks and in dips. Those at the Fermi level are averaged over about 0.1 eV, so beside a steep edge they take in its tail.", "The rest of the states lies in shells that aren't named, such as most elements' outer s, or in no orbital, as between the atoms. Most metals' empty p shells aren't projected on, so their neighbours' counts and shares take in part of that weight.", "The empty d shell of Ba is projected on for the shares, and not for the counts.", "The d shell of Ba is wide enough to take in part of the neighbours' states, so its weight at the Fermi level can be too high.", "These states are calculated without spin–orbit coupling, which would split Ba 5p."], "caution": "The crystal's structure or ground state is in some doubt; see the notes after the results.", "structure": {"cell": {"a": 17.254, "b": 4.586, "c": 8.042, "beta": 115.85}, "sites": [["Ba", "4i", 0.109, 0, 0.7726], ["Ba", "4i", 0.3879, 0, 0.7204], ["Pd", "2a", 0, 0, 0], ["P", "2d", 0, 0.5, 0.5]], "relaxed_in": "r²SCAN+rVV10", "starting_structure": "a calculated one from the Alexandria database"}, "values": {"filled_shells": {"Ba 5p": {"electrons_per_atom": 6.0, "centre_eV": -14.34, "lower_mark_eV": -14.6, "upper_mark_eV": -14.2}, "Pd 4d": {"electrons_per_atom": 9.7, "centre_eV": -3.04, "lower_mark_eV": -3.2, "upper_mark_eV": -2.9}, "P 3p": {"electrons_per_atom": 5.0, "centre_eV": -2.03, "lower_mark_eV": -2.8, "upper_mark_eV": -1.5}}, "states_at_the_fermi_level_per_eV_per_atom": 0.55, "mean_states_per_eV_per_atom_in_ranges_from_the_fermi_level": {"−1.5 to 0 eV": 0.33, "−0.3 to 0 eV": 0.49, "0 to 0.3 eV": 0.7, "0 to 1.5 eV": 1.27}, "shares_at_the_fermi_level_percent": {"Ba 5d": 65, "P 3p": 5, "Pd 4d": 1, "the rest": 29}, "states_at_the_fermi_level_per_eV_per_atom_of_its_element": {"Ba 5d": 0.53, "Pd 4d": 0.027, "P 3p": 0.18}}, "ground_state": {"method": "r²SCAN+rVV10", "program": "our DFT code", "energy_above_hull_meV_per_atom": 57, "magnetic_order": "ferromagnetic", "kind_of_order_is_decided_in_this_method": false}, "notes_on_the_results": {"notes": ["Within 1.5 eV of the Fermi level the density of states, per eV and atom and averaged over about 0.1 eV, is highest (1.89) at +0.85 eV. Within 1.5 eV of the Fermi level it is lowest (0.005) at −1.45 eV.", "The remaining notes are on the crystal's structure and ground state.", "The magnetic order is undecided, since no order with opposed spins was tried. DFT often gives a metal weak moments that the real one lacks, so this one's may not be real."]}, "run_times": {"this_property": ["Our DFT code, r²SCAN+rVV10 single point with density of states, 4 runs (6 atoms, 320 k-points, 2,025-point k-mesh for the density of states, spin-polarised): 3.2 to 3.4 min each on 16 vCPUs (Intel Xeon), summing to 13 min.", "Of these, the runs added for the analysis of the shells (methods run: r²SCAN+rVV10) used 1.8 vCPU-hours.", "Of these, the runs added for the analysis of the Fermi level (methods run: r²SCAN+rVV10) used 1.8 vCPU-hours.", "A calculation may also rest on runs that weren't added for it."]}}